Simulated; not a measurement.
{"formula": "Zn3Sb4O6F6", "space_group": "I-43m", "property": "vacancy", "of": {"defect": "F vacancy", "charge": 0}, "method": {"name": "r²SCAN supercell, relaxed in a fixed cell", "program": "dft", "known_error": "In 25 pure metals the vacancy's energy was 0.3 eV from the measured one on average and up to 1.1 eV off, and five vacancies other than O's in compounds with a gap were 0.2 to 1.1 eV too low; no alloy or metallic compound was checked, and of magnetic compounds only two oxides, whose O vacancies were 0.3 and 0.9 eV too high."}, "notes": ["It is in a supercell of 76 atoms that repeats every 11.5 Å.", "In the compound the chemical potential of F is at most its element's, and wherever it is lower, the vacancy costs less by as much.", "Only the neutral defect was calculated, though in a crystal with a gap a charged one may cost less.", "The values leave out spin–orbit coupling.", "The remaining notes are on the crystal's structure and ground state.", "The gap in r²SCAN is typically 20 to 30% too narrow, by our tests."], "structure": {"cell": {"a": 8.167}, "sites": [["Zn", "6b", 0, 0.5, 0.5], ["Sb", "8c", 0.1608, 0.1608, 0.1608], ["O", "12e", 0.2498, 0, 0], ["F", "12d", 0.25, 0.5, 0]], "relaxed_in": "r²SCAN", "starting_structure": "a measured one from the Crystallography Open Database"}, "values": {"formation_energy_with_its_atom_put_in_its_element_eV": 5.35, "the_same_with_no_atom_moved_eV": 5.47, "element_as": "F₂ molecules", "change_of_net_moment_muB": 0.9}, "ground_state": {"method": "r²SCAN", "program": "dft", "energy_above_hull_meV_per_atom": 0, "magnetic_order": "none"}, "notes_on_the_results": {"notes": ["Relaxing moves the nearest atoms: 2 Zn by 0.16 Å outwards.", "The crystal's gap in r²SCAN is 3.53 eV, and the vacancy leaves 1.0 electrons in levels about 0.3 eV under the conduction band. In so small a cell, the vacancy's energy can lie 0.5 eV from a lone one's.", "The vacancy is set against the supercell relaxed without it, which lies 0.07 eV under the undistorted crystal. A learned potential (PET-OMat) finds the crystal itself ready to distort, as DFT does, so DFT started from the undistorted crystal. Other minima weren't looked for, and one may be lower."]}, "run_times": {"this_property": ["The learned potential PET-OMat, relaxations of a supercell with a vacancy (75 atoms, 1 defect position): 54 s on 16 vCPUs (Intel Xeon).", "r²SCAN relaxation in a fixed cell, 3 runs (2×2×2 k-mesh): from 24 s (76 atoms, 6 steps) to 56 s (75 atoms, spin-polarised, 8 steps) on 16 vCPUs (AMD EPYC), summing to 1.8 min.", "r²SCAN single point, 5 runs: from 16 s (76 atoms, 16 k-points) to 37 s (75 atoms, 16 k-points, spin-polarised) on 16 vCPUs (AMD EPYC), summing to 2.1 min.", "r²SCAN single point (19 atoms, 4×4×4 k-mesh): 12 s on 4 vCPUs (AMD EPYC).", "r²SCAN single point (19 atoms, 32 k-points): 9 s on 4 vCPUs (AMD EPYC).", "Together these used 79 vCPU-minutes.", "Its runs, timed or not, include those on the perfect crystal, but not any shared ones behind its element's energy."]}}